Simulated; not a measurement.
{"material": "Sc₃CoC₄ on AlSb(001)", "family": "metallic compounds on III–V and II–VI semiconductors", "design": {"semiconductor": "AlSb", "face": "(001)", "contact": "Sc3CoC4"}, "name": "Sc₃CoC₄ on AlSb(001)", "semiconductor": "AlSb", "semiconductor_face": "(001)", "contact": "Sc3CoC4", "contact_structure": "relaxed from COD 4109719", "contact_space_group": "Immm", "spin": "none, so any magnetic order is left out", "terminating_element": null, "segregated_element": null, "method": "Periodic cells of alternating semiconductor and contact, each with two interfaces and its own orientation of the contact, which takes the strain. The learned potential PET-MAD chose each cell's endings and arrangement. Our DFT code then relaxed all but the semiconductor's middle in r²SCAN (PAW, 480 eV). A barrier joins r²SCAN's Fermi level to the bulk's HSE06 band edges through the electrostatic potential in that middle, with spin–orbit coupling in the valence edge. It and the interface energy are means of the cell's two interfaces. The interface energy is against the bulk semiconductor and the strained contact, whose strain energy is the learned potential's, at the chemical potentials given, which are in the middle of any range that is left free, and against the pure element for any added atoms. That with no reservoir has each cell at the potentials that favour it least, of those that the two crystals allow. A relaxation has settled once its forces are under 0.12 eV/Å and the next step promises under 0.03 eV, or once they are under 0.35 eV/Å and two steps have gained under 0.03 eV.", "check_against_measurements": {"summary": "This method failed its comparison with measurements on such contacts. Against 47 published barriers of cleanly laid contacts on III–V crystals, nearly all pure metals and two on an antimony-covered face, it was 0.30 eV off (root mean square), and 0.19 eV too low on average. The difference between two contacts on one crystal was 0.22 eV off, which is worse than the 0.17 eV of predicting none, though the difference between two semiconductors under one metal did beat that. These compounds, the ordered alloys and interface energies are unchecked. So these values are this method's, and aren't known to be a real contact's.", "properties": {}}, "notes": ["every interface is clean and at 0 K; the search lets the outer 3 to 4 Å of each crystal mix, which for a reactive metal can take up most or all of the contact, as that may be only 11 Å thick", "the search is short and can miss the lowest arrangement, and the barriers have no image lowering or band bending", "the k-mesh is shifted to leave out the zone's centre, so states at a band's very edge aren't sampled; a negative barrier means that the Fermi level lies in the band, and its size is rough", "VASP supplied the band edges' small steps from the k-mesh to the true extrema, and the spin–orbit shift"], "caution": "Some of these results are doubtful; see the notes after them.", "electron_barrier_eV": 0.83, "hole_barrier_eV": 0.74, "hse06_band_gap_eV": 1.57, "interface_energy_J_per_m2": 0.25, "interface_energy_with_no_reservoir_J_per_m2": 1.66, "values_are": "means over the cells", "cells_without_a_result": 0, "barrier_standard_error_eV": 0.11, "barrier_standard_error_is": "from these cells' scatter", "chemical_potentials_against_the_elements_eV": {"Al": -0.27, "Sb": -0.27, "Sc": -0.54, "Co": -1.63, "C": -0.41}, "cells": [{"contact_face": "(001)", "contact_strains_percent": [1.3, -4.5], "area_angstrom2": 114.6, "formula": "C64Al48Co16Sb56Sc66", "electron_barrier_eV": 0.71, "hole_barrier_eV": 0.86, "interface_energy_J_per_m2": 0.16, "rough_electron_barriers_at_the_semiconductors_upper_and_lower_faces_from_the_field_in_its_middle_eV": [0.59, 0.84], "k_mesh": [4, 2, 1], "largest_force_eV_per_angstrom": 0.093, "relaxation_settled": true, "thickest_mixed_layer_angstrom": 1.9, "contact_atoms": 146, "contact_atoms_over_3.6_angstrom_from_the_semiconductors": 112, "structure_from_the_learned_potential": {"lattice_angstrom": [[8.74, 0.0, 0.0], [0.0, 13.11, 0.0], [1.394, -6.27, 41.438]], "species": ["C", "C", "C", "C", "C", "C", "C", "C", "C", "C", "C", "C", "C", "C", "C", "C", "Sc", "Sc", "Sc", "Sc", "Sc", "Sc", "Sc", "Sc", "Sc", "Sc", "Sc", "Sc", "Sc", "Sc", "Sc", "Sc", "Al", "Sb", "Sb", "Sb", "Sb", "Sb", "Sb", "Sb", "Al", "Al", "Al", "Sb", "Al", "Al", "Sb", "Sb", "Sb", "Sb", "Sb", "Sb", "Al", "Al", "Al", "Al", "Al", "Al", "Sb", "Sb", "Sb", "Sb", "Sb", "Sb", "Al", "Al", "Al", "Al", "Al", "Al", "Sb", "Sb", "Sb", "Sb", "Sb", "Sb", "Al", "Al", "Al", "Al", "Al", "Al", "Sb", "Sb", "Sb", "Sb", "Sb", "Sb", "Al", "Al", "Al", "Al", "Al", "Al", "Sb", "Sb", "Sb", "Sb", "Sb", "Sb", "Al", "Al", "Al", "Al", "Al", "Al", "Sb", "Sb", "Sb", "Sb", "Sb", "Sb", "Al", "Al", "Al", "Al", "Al", "Al", "Sb", "Sb", "Sb", "Sb", "Sb", "Sb", "Al", "Al", "Al", "Al", "Sc", "Sc", "Sb", "Sb", "Al", "Al", "Sb", "Sb", "Sb", "Sb", "Sc", "Sc", "Sc", "Sc", "Sc", "Sc", "Sc", "Sc", "Sc", "Sc", "Sc", "Sc", "Sc", "Sc", "Sc", "Sc", "C", "C", "C", "C", "C", "C", "C", "C", "C", "C", "C", "C", "C", "C", "C", "C", "Co", "Co", "Co", "Co", "Co", "Co", "Co", "Co", "Sc", "Sc", "Sc", "Sc", "Sc", "Sc", "Sc", "Sc", "C", "C", "C", "C", "C", "C", "C", "C", "C", "C", "C", "C", "C", "C", "C", "C", "Sc", "Sc", "Sc", "Sc", "Sc", "Sc", "Sc", "Sc", "Sc", "Sc", "Sc", "Sc", "Sc", "Sc", "Sc", "Sc", "C", "C", "C", "C", "C", "C", "C", "C", "C", "C", "C", "C", "C", "C", "C", "C", "Co", "Co", "Co", "Co", "Co", "Co", "Co", "Co", "Sc", "Sc", "Sc", "Sc", "Sc", "Sc", "Sc", "Sc"], "cartesian_positions_angstrom": [[7.227, 9.565, -16.994], [5.768, 9.556, -16.997], [7.223, 6.272, -17.011], [5.78, 6.277, -17.007], [7.224, 2.987, -16.982], [1.402, 9.557, -16.978], [5.771, 2.991, -16.979], [2.855, 9.554, -16.976], [1.407, 6.27, -16.999], [1.407, 2.987, -16.977], [2.858, 2.996, -16.971], [2.844, 6.278, -16.991], [7.231, 12.827, -16.935], [1.401, 12.822, -16.935], [5.776, 12.825, -16.931], [2.855, 12.829, -16.929], [8.687, 4.648, -16.406], [4.31, 7.899, -16.393], [4.314, 4.654, -16.377], [8.687, 7.901, -16.356], [8.69, 1.37, -16.283], [4.314, 1.366, -16.277], [4.311, 11.189, -16.277], [8.689, 11.178, -16.275], [6.468, 9.517, -14.791], [2.143, 9.48, -14.741], [6.496, 3.013, -14.741], [6.53, 12.814, -14.704], [2.105, 12.806, -14.699], [2.133, 3.033, -14.722], [6.515, 6.315, -14.722], [2.104, 6.306, -14.65], [8.597, 7.95, -13.534], [8.632, 4.694, -13.55], [4.351, 7.882, -13.453], [4.337, 4.716, -13.446], [8.697, 1.379, -13.319], [4.33, 1.441, -13.306], [4.334, 11.144, -13.283], [8.679, 10.926, -13.274], [2.147, 2.158, -11.677], [6.547, 2.177, -11.675], [2.155, 10.959, -11.575], [1.441, 6.611, -11.576], [7.406, 6.584, -11.559], [6.514, 10.927, -11.535], [6.627, 4.398, -10.131], [6.584, 8.712, -10.068], [2.155, 0.025, -10.055], [6.527, 0.031, -10.06], [2.188, 4.257, -9.987], [2.184, 8.85, -9.962], [4.44, 4.386, -8.559], [4.349, 13.114, -8.502], [8.711, 13.11, -8.503], [4.426, 8.73, -8.5], [8.733, 4.309, -8.472], [8.71, 8.81, -8.45], [4.378, 2.204, -6.986], [4.373, 6.543, -6.978], [4.372, 10.925, -6.972], [-0.007, 2.155, -6.936], [0.003, 6.554, -6.985], [-0.005, 10.966, -6.927], [6.555, 10.925, -5.408], [6.555, 2.185, -5.408], [6.555, 6.555, -5.408], [2.185, 10.925, -5.408], [2.185, 2.185, -5.408], [2.185, 6.555, -5.408], [6.555, 0.0, -3.863], [6.555, 4.37, -3.863], [6.555, 8.74, -3.863], [2.185, 0.0, -3.863], [2.185, 4.37, -3.863], [2.185, 8.74, -3.863], [0.0, 8.74, -2.318], [0.0, 13.11, -2.318], [0.0, 4.37, -2.318], [4.37, 8.74, -2.318], [4.37, 13.11, -2.318], [4.37, 4.37, -2.318], [0.0, 10.925, -0.772], [0.0, 2.185, -0.772], [0.0, 6.555, -0.772], [4.37, 10.925, -0.772], [4.37, 2.185, -0.772], [4.37, 6.555, -0.772], [2.185, 6.555, 0.772], [2.185, 10.925, 0.772], [2.185, 2.185, 0.772], [6.555, 6.555, 0.772], [6.555, 10.925, 0.772], [6.555, 2.185, 0.772], [2.185, 8.74, 2.318], [2.185, 0.0, 2.318], [2.185, 4.37, 2.318], [6.555, 8.74, 2.318], [6.555, 0.0, 2.318], [6.555, 4.37, 2.318], [4.37, 4.37, 3.863], [4.37, 8.74, 3.863], [4.37, 13.11, 3.863], [0.0, 4.37, 3.863], [0.0, 8.74, 3.863], [0.0, 13.11, 3.863], [4.37, 6.555, 5.408], [4.37, 10.925, 5.408], [4.37, 2.185, 5.408], [0.0, 6.555, 5.408], [0.0, 10.925, 5.408], [0.0, 2.185, 5.408], [6.606, 1.876, 6.963], [6.52, 6.442, 6.879], [6.557, 10.925, 6.985], [2.188, 2.186, 6.988], [2.15, 6.669, 6.879], [2.235, 11.234, 6.961], [7.316, 12.852, 8.714], [6.352, 8.614, 8.393], [1.98, 4.498, 8.396], [2.954, 0.258, 8.715], [6.35, 4.222, 8.418], [1.98, 8.89, 8.418], [4.124, 4.638, 9.909], [8.494, 8.475, 9.908], [-0.232, 4.592, 9.912], [4.141, 8.521, 9.911], [1.153, 11.607, 10.001], [5.518, 1.502, 9.999], [3.619, 6.574, 11.71], [7.99, 6.536, 11.709], [7.845, 0.003, 11.776], [3.476, -0.009, 11.776], [3.492, 10.259, 11.814], [7.909, 10.22, 11.836], [3.542, 2.892, 11.844], [-0.877, 2.854, 11.82], [1.36, 8.278, 13.05], [5.73, 4.833, 13.052], [5.735, 8.274, 13.054], [1.366, 4.838, 13.058], [1.326, 1.523, 13.193], [5.695, 11.584, 13.194], [1.324, 11.603, 13.247], [5.694, 1.503, 13.246], [3.544, 6.561, 14.655], [7.914, 6.557, 14.654], [3.529, 9.852, 14.733], [7.903, 9.849, 14.744], [3.532, 3.267, 14.748], [7.9, 3.264, 14.735], [7.88, 0.0, 14.8], [3.511, 0.004, 14.801], [2.073, 8.193, 15.319], [6.443, 8.189, 15.316], [0.628, 8.194, 15.316], [6.443, 4.918, 15.319], [2.072, 4.923, 15.317], [4.997, 8.198, 15.313], [0.626, 4.911, 15.314], [4.998, 4.915, 15.316], [6.432, 11.467, 15.426], [0.607, 1.637, 15.426], [2.061, 1.646, 15.426], [4.977, 11.472, 15.426], [2.064, 11.471, 15.445], [6.434, 1.642, 15.445], [4.974, 1.632, 15.45], [0.603, 11.476, 15.449], [7.896, 11.449, 16.936], [3.525, 11.45, 16.934], [7.895, 1.666, 16.934], [3.526, 1.666, 16.937], [7.903, 4.943, 16.863], [3.533, 4.944, 16.865], [7.903, 8.173, 16.864], [3.533, 8.174, 16.863], [5.709, -0.003, 16.952], [1.339, 0.005, 16.951], [5.715, 3.299, 16.907], [1.342, 3.299, 16.903], [5.718, 6.558, 16.856], [1.348, 6.556, 16.856], [5.712, 9.815, 16.902], [1.345, 9.814, 16.907], [0.612, 11.45, 18.422], [4.98, 11.448, 18.419], [0.611, 1.663, 18.418], [4.981, 1.66, 18.422], [0.616, 4.94, 18.383], [4.985, 4.941, 18.382], [0.616, 8.171, 18.382], [4.986, 8.172, 18.383], [6.436, 11.45, 18.42], [2.066, 11.453, 18.423], [6.436, 1.661, 18.422], [2.066, 1.664, 18.42], [6.438, 4.942, 18.385], [2.068, 4.94, 18.386], [6.437, 8.175, 18.386], [2.068, 8.173, 18.386], [7.895, 0.003, 19.191], [3.525, 0.003, 19.193], [7.896, 3.302, 19.182], [3.526, 3.302, 19.184], [7.897, 6.558, 19.174], [3.527, 6.559, 19.175], [7.896, 9.815, 19.184], [3.526, 9.815, 19.185], [5.709, 11.465, 20.658], [1.339, 11.466, 20.664], [5.709, 1.657, 20.663], [1.339, 1.658, 20.657], [5.71, 4.936, 20.65], [1.34, 4.935, 20.653], [5.71, 8.188, 20.653], [1.34, 8.187, 20.65], [4.25, 0.004, 21.433], [-0.119, 0.006, 21.43], [4.248, 3.309, 21.436], [-0.121, 3.308, 21.433], [4.248, 6.56, 21.446], [-0.122, 6.562, 21.443], [4.249, 9.812, 21.439], [-0.121, 9.81, 21.436], [7.165, 0.002, 21.43], [2.793, 0.005, 21.433], [7.167, 3.308, 21.433], [2.795, 3.305, 21.437], [7.168, 6.559, 21.444], [2.799, 6.56, 21.446], [7.166, 9.81, 21.437], [2.796, 9.808, 21.439], [5.711, -0.005, 22.905], [1.341, 0.023, 22.908], [5.712, 3.328, 22.927], [1.34, 3.303, 22.933], [5.712, 6.552, 22.963], [1.343, 6.573, 22.961], [5.712, 9.818, 22.933], [1.341, 9.793, 22.927], [3.528, 1.655, 22.921], [7.892, 1.655, 22.918], [3.519, 4.932, 22.963], [7.903, 4.935, 22.959], [3.534, 8.186, 22.965], [7.888, 8.185, 22.963], [3.523, 11.464, 22.922], [7.898, 11.464, 22.92]]}, "structure_relaxed_in_r2scan": {"lattice_angstrom": [[8.74, 0.0, 0.0], [0.0, 13.11, 0.0], [1.4, -6.256, 41.407]], "species": ["C", "C", "C", "C", "C", "C", "C", "C", "C", "C", "C", "C", "C", "C", "C", "C", "Sc", "Sc", "Sc", "Sc", "Sc", "Sc", "Sc", "Sc", "Sc", "Sc", "Sc", "Sc", "Sc", "Sc", "Sc", "Sc", "Al", "Sb", "Sb", "Sb", "Sb", "Sb", "Sb", "Sb", "Al", "Al", "Al", "Sb", "Al", "Al", "Sb", "Sb", "Sb", "Sb", "Sb", "Sb", "Al", "Al", "Al", "Al", "Al", "Al", "Sb", "Sb", "Sb", "Sb", "Sb", "Sb", "Al", "Al", "Al", "Al", "Al", "Al", "Sb", "Sb", "Sb", "Sb", "Sb", "Sb", "Al", "Al", "Al", "Al", "Al", "Al", "Sb", "Sb", "Sb", "Sb", "Sb", "Sb", "Al", "Al", "Al", "Al", "Al", "Al", "Sb", "Sb", "Sb", "Sb", "Sb", "Sb", "Al", "Al", "Al", "Al", "Al", "Al", "Sb", "Sb", "Sb", "Sb", "Sb", "Sb", "Al", "Al", "Al", "Al", "Al", "Al", "Sb", "Sb", "Sb", "Sb", "Sb", "Sb", "Al", "Al", "Al", "Al", "Sc", "Sc", "Sb", "Sb", "Al", "Al", "Sb", "Sb", "Sb", "Sb", "Sc", "Sc", "Sc", "Sc", "Sc", "Sc", "Sc", "Sc", "Sc", "Sc", "Sc", "Sc", "Sc", "Sc", "Sc", "Sc", "C", "C", "C", "C", "C", "C", "C", "C", "C", "C", "C", "C", "C", "C", "C", "C", "Co", "Co", "Co", "Co", "Co", "Co", "Co", "Co", "Sc", "Sc", "Sc", "Sc", "Sc", "Sc", "Sc", "Sc", "C", "C", "C", "C", "C", "C", "C", "C", "C", "C", "C", "C", "C", "C", "C", "C", "Sc", "Sc", "Sc", "Sc", "Sc", "Sc", "Sc", "Sc", "Sc", "Sc", "Sc", "Sc", "Sc", "Sc", "Sc", "Sc", "C", "C", "C", "C", "C", "C", "C", "C", "C", "C", "C", "C", "C", "C", "C", "C", "Co", "Co", "Co", "Co", "Co", "Co", "Co", "Co", "Sc", "Sc", "Sc", "Sc", "Sc", "Sc", "Sc", "Sc"], "cartesian_positions_angstrom": [[7.215, 9.542, -17.013], [5.773, 9.528, -17.018], [7.215, 6.253, -17.035], [5.783, 6.262, -17.025], [7.214, 2.989, -16.988], [1.409, 9.532, -16.997], [5.778, 2.988, -16.987], [2.849, 9.525, -17.004], [1.414, 6.255, -17.011], [1.415, 2.991, -16.981], [2.85, 2.988, -16.982], [2.84, 6.262, -17.004], [7.221, 12.814, -16.958], [1.405, 12.813, -16.952], [5.782, 12.813, -16.95], [2.843, 12.81, -16.948], [8.684, 4.636, -16.386], [4.314, 7.876, -16.389], [4.315, 4.638, -16.356], [8.677, 7.879, -16.38], [8.684, 1.364, -16.309], [4.312, 1.356, -16.311], [4.31, 11.165, -16.303], [8.68, 11.158, -16.303], [6.455, 9.486, -14.806], [2.158, 9.477, -14.777], [6.494, 3.005, -14.736], [6.525, 12.771, -14.727], [2.105, 12.77, -14.717], [2.136, 3.007, -14.722], [6.536, 6.3, -14.767], [2.098, 6.299, -14.708], [8.608, 7.886, -13.596], [8.649, 4.696, -13.538], [4.344, 7.855, -13.448], [4.328, 4.715, -13.442], [8.688, 1.362, -13.399], [4.332, 1.424, -13.382], [4.328, 11.094, -13.351], [8.667, 10.872, -13.339], [2.153, 2.215, -11.701], [6.548, 2.238, -11.699], [2.146, 10.931, -11.575], [1.402, 6.594, -11.546], [7.377, 6.625, -11.585], [6.514, 10.949, -11.533], [6.624, 4.444, -10.113], [6.573, 8.726, -10.053], [2.153, 0.046, -10.082], [6.532, 0.073, -10.064], [2.21, 4.253, -9.942], [2.19, 8.834, -9.94], [4.459, 4.396, -8.527], [4.344, 13.125, -8.513], [8.721, 13.127, -8.506], [4.428, 8.735, -8.478], [8.733, 4.342, -8.472], [8.708, 8.807, -8.45], [4.379, 2.204, -6.966], [4.375, 6.553, -6.946], [4.369, 10.939, -6.96], [-0.007, 2.172, -6.929], [0.001, 6.567, -6.96], [-0.004, 10.974, -6.923], [6.555, 10.925, -5.408], [6.555, 2.185, -5.408], [6.555, 6.555, -5.408], [2.185, 10.925, -5.408], [2.185, 2.185, -5.408], [2.185, 6.555, -5.408], [6.555, 0.0, -3.863], [6.555, 4.37, -3.863], [6.555, 8.74, -3.863], [2.185, 0.0, -3.863], [2.185, 4.37, -3.863], [2.185, 8.74, -3.863], [0.0, 8.74, -2.318], [0.0, 13.11, -2.318], [0.0, 4.37, -2.318], [4.37, 8.74, -2.318], [4.37, 13.11, -2.318], [4.37, 4.37, -2.318], [0.0, 10.925, -0.772], [0.0, 2.185, -0.772], [0.0, 6.555, -0.772], [4.37, 10.925, -0.772], [4.37, 2.185, -0.772], [4.37, 6.555, -0.772], [2.185, 6.555, 0.772], [2.185, 10.925, 0.772], [2.185, 2.185, 0.772], [6.555, 6.555, 0.772], [6.555, 10.925, 0.772], [6.555, 2.185, 0.772], [2.185, 8.74, 2.318], [2.185, 0.0, 2.318], [2.185, 4.37, 2.318], [6.555, 8.74, 2.318], [6.555, 0.0, 2.318], [6.555, 4.37, 2.318], [4.37, 4.37, 3.863], [4.37, 8.74, 3.863], [4.37, 13.11, 3.863], [0.0, 4.37, 3.863], [0.0, 8.74, 3.863], [0.0, 13.11, 3.863], [4.37, 6.555, 5.408], [4.37, 10.925, 5.408], [4.37, 2.185, 5.408], [0.0, 6.555, 5.408], [0.0, 10.925, 5.408], [0.0, 2.185, 5.408], [6.599, 1.896, 6.969], [6.522, 6.467, 6.894], [6.559, 10.941, 6.986], [2.189, 2.169, 6.986], [2.152, 6.644, 6.894], [2.229, 11.214, 6.968], [7.348, 12.866, 8.69], [6.373, 8.643, 8.404], [2.003, 4.467, 8.404], [2.981, 0.243, 8.688], [6.368, 4.228, 8.411], [1.998, 8.883, 8.411], [4.14, 4.607, 9.958], [8.51, 8.506, 9.958], [-0.22, 4.556, 9.945], [4.15, 8.557, 9.945], [1.155, 11.702, 10.038], [5.526, 1.411, 10.04], [3.638, 6.588, 11.707], [8.008, 6.524, 11.707], [7.873, -0.005, 11.883], [3.503, 0.01, 11.883], [3.456, 10.254, 11.856], [7.919, 10.216, 11.89], [3.549, 2.899, 11.892], [-0.914, 2.861, 11.859], [1.365, 8.26, 13.111], [5.735, 4.854, 13.112], [5.74, 8.261, 13.121], [1.37, 4.853, 13.122], [1.315, 1.523, 13.223], [5.685, 11.592, 13.221], [1.33, 11.618, 13.281], [5.7, 1.497, 13.282], [3.547, 6.559, 14.658], [7.917, 6.555, 14.658], [3.533, 9.847, 14.744], [7.905, 9.846, 14.762], [3.534, 3.269, 14.764], [7.903, 3.267, 14.746], [7.891, -0.002, 14.835], [3.521, 0.006, 14.835], [2.066, 8.194, 15.368], [6.437, 8.193, 15.367], [0.637, 8.193, 15.369], [6.437, 4.92, 15.369], [2.067, 4.921, 15.367], [5.006, 8.194, 15.367], [0.636, 4.919, 15.368], [5.007, 4.921, 15.37], [6.423, 11.465, 15.456], [0.616, 1.65, 15.464], [2.054, 1.648, 15.457], [4.986, 11.464, 15.463], [2.06, 11.471, 15.48], [6.431, 1.643, 15.48], [4.987, 1.649, 15.486], [0.617, 11.465, 15.485], [7.895, 11.45, 16.946], [3.523, 11.45, 16.945], [7.893, 1.662, 16.945], [3.524, 1.661, 16.946], [7.901, 4.964, 16.88], [3.53, 4.965, 16.881], [7.9, 8.151, 16.882], [3.531, 8.15, 16.88], [5.709, -0.002, 16.959], [1.339, 0.005, 16.959], [5.715, 3.299, 16.923], [1.341, 3.298, 16.92], [5.717, 6.558, 16.88], [1.346, 6.557, 16.88], [5.711, 9.816, 16.919], [1.346, 9.815, 16.922], [0.612, 11.455, 18.416], [4.981, 11.455, 18.414], [0.611, 1.66, 18.414], [4.981, 1.66, 18.416], [0.618, 4.941, 18.391], [4.988, 4.941, 18.39], [0.618, 8.176, 18.392], [4.989, 8.177, 18.392], [6.441, 11.456, 18.414], [2.071, 11.459, 18.415], [6.441, 1.654, 18.415], [2.071, 1.657, 18.414], [6.44, 4.938, 18.391], [2.069, 4.938, 18.392], [6.439, 8.178, 18.393], [2.07, 8.178, 18.392], [7.896, 0.001, 19.18], [3.526, 0.002, 19.182], [7.898, 3.295, 19.169], [3.526, 3.295, 19.169], [7.898, 6.558, 19.17], [3.528, 6.558, 19.17], [7.897, 9.82, 19.172], [3.528, 9.82, 19.173], [5.711, 11.465, 20.655], [1.342, 11.464, 20.66], [5.711, 1.647, 20.659], [1.342, 1.647, 20.655], [5.712, 4.926, 20.657], [1.343, 4.927, 20.663], [5.712, 8.19, 20.666], [1.343, 8.19, 20.66], [4.258, -0.001, 21.424], [-0.112, -0.001, 21.42], [4.253, 3.299, 21.426], [-0.115, 3.298, 21.425], [4.252, 6.558, 21.442], [-0.117, 6.561, 21.439], [4.256, 9.817, 21.432], [-0.116, 9.815, 21.428], [7.166, -0.0, 21.421], [2.796, -0.0, 21.424], [7.17, 3.3, 21.423], [2.799, 3.298, 21.427], [7.172, 6.561, 21.439], [2.803, 6.56, 21.442], [7.169, 9.818, 21.429], [2.801, 9.817, 21.43], [5.711, -0.026, 22.899], [1.341, 0.015, 22.893], [5.711, 3.326, 22.906], [1.341, 3.282, 22.911], [5.71, 6.527, 22.943], [1.341, 6.589, 22.943], [5.711, 9.843, 22.921], [1.342, 9.788, 22.917], [3.537, 1.643, 22.892], [7.884, 1.644, 22.885], [3.512, 4.924, 22.932], [7.908, 4.928, 22.925], [3.542, 8.194, 22.936], [7.881, 8.194, 22.932], [3.517, 11.468, 22.898], [7.906, 11.466, 22.893]]}}, {"contact_face": "(101)", "contact_strains_percent": [-0.3, -4.5], "area_angstrom2": 76.4, "formula": "C36Al32Co9Sb38Sc37", "electron_barrier_eV": 0.94, "hole_barrier_eV": 0.63, "interface_energy_J_per_m2": 0.34, "rough_electron_barriers_at_the_semiconductors_upper_and_lower_faces_from_the_field_in_its_middle_eV": [1.05, 0.83], "k_mesh": [4, 4, 1], "largest_force_eV_per_angstrom": 0.071, "relaxation_settled": true, "thickest_mixed_layer_angstrom": 1.3, "contact_atoms": 82, "contact_atoms_over_3.6_angstrom_from_the_semiconductors": 63, "structure_from_the_learned_potential": {"lattice_angstrom": [[8.74, 0.0, 0.0], [0.0, 8.74, 0.0], [-2.255, -3.634, 39.868]], "species": ["C", "C", "C", "C", "C", "C", "Co", "Co", "Co", "C", "C", "C", "C", "C", "C", "Sc", "Sc", "Sc", "Sc", "Sc", "Sc", "Sc", "Sc", "Sc", "Sb", "Sb", "Sb", "Sb", "Sb", "Al", "Al", "Al", "Al", "Sb", "Sb", "Sb", "Sb", "Al", "Al", "Al", "Al", "Sb", "Sb", "Sb", "Sb", "Al", "Al", "Al", "Al", "Sb", "Sb", "Sb", "Sb", "Al", "Al", "Al", "Al", "Sb", "Sb", "Sb", "Sb", "Al", "Al", "Al", "Al", "Sb", "Sb", "Sb", "Sb", "Al", "Al", "Al", "Al", "Sb", "Sb", "Sb", "Sb", "Al", "Al", "Al", "Al", "Sb", "Sb", "Sb", "Sb", "Al", "Al", "Al", "Al", "Sc", "Sb", "Sb", "Sb", "Sb", "Sb", "Sc", "Sc", "Sc", "Sc", "Sc", "Sc", "Sc", "Sc", "Sc", "C", "C", "C", "C", "C", "C", "Co", "Co", "Co", "C", "C", "C", "C", "C", "C", "Sc", "Sc", "Sc", "Sc", "Sc", "Sc", "Sc", "Sc", "Sc", "C", "C", "C", "C", "C", "C", "Co", "Co", "Co", "C", "C", "C", "C", "C", "C", "Sc", "Sc", "Sc", "Sc", "Sc", "Sc", "Sc", "Sc", "Sc"], "cartesian_positions_angstrom": [[5.726, 2.356, -17.719], [4.706, 3.376, -17.705], [7.624, 0.456, -17.698], [2.81, 5.267, -17.693], [1.784, 6.277, -17.666], [8.628, 8.169, -17.657], [4.74, 5.305, -17.22], [7.667, 2.386, -17.215], [1.804, 8.2, -17.146], [4.76, 7.217, -16.779], [0.827, 2.411, -16.779], [6.661, 5.338, -16.754], [3.719, 8.248, -16.754], [7.702, 4.301, -16.744], [1.839, 1.37, -16.728], [5.748, 0.51, -16.485], [2.871, 3.4, -16.457], [8.697, 6.331, -16.377], [5.825, 3.448, -15.673], [2.932, 6.34, -15.618], [8.646, 0.532, -15.578], [6.016, 6.612, -14.979], [0.284, 3.688, -14.954], [3.034, 0.726, -14.888], [5.879, 0.944, -13.798], [3.539, 3.793, -13.746], [8.657, 6.413, -13.459], [4.03, 7.114, -12.972], [0.43, 1.6, -12.963], [6.467, 6.569, -11.726], [2.418, 2.5, -11.591], [6.924, 1.907, -11.555], [1.88, 6.729, -11.496], [6.491, 4.278, -10.261], [2.266, 0.201, -10.014], [6.633, 8.586, -9.951], [2.083, 4.541, -9.973], [4.363, 4.346, -8.56], [8.598, 4.395, -8.52], [4.405, 8.677, -8.458], [0.09, 0.044, -8.453], [4.387, 6.493, -6.954], [4.376, 2.171, -6.982], [0.003, 6.569, -6.959], [-0.022, 2.231, -6.95], [6.555, 2.185, -5.408], [6.555, 6.555, -5.408], [2.185, 2.185, -5.408], [2.185, 6.555, -5.408], [6.555, 4.37, -3.863], [6.555, 0.0, -3.863], [2.185, 4.37, -3.863], [2.185, 0.0, -3.863], [0.0, 0.0, -2.318], [0.0, 4.37, -2.318], [4.37, 0.0, -2.318], [4.37, 4.37, -2.318], [0.0, 2.185, -0.772], [0.0, 6.555, -0.772], [4.37, 2.185, -0.772], [4.37, 6.555, -0.772], [2.185, 6.555, 0.772], [2.185, 2.185, 0.772], [6.555, 6.555, 0.772], [6.555, 2.185, 0.772], [2.185, 0.0, 2.318], [2.185, 4.37, 2.318], [6.555, 0.0, 2.318], [6.555, 4.37, 2.318], [4.37, 4.37, 3.863], [4.37, 0.0, 3.863], [0.0, 4.37, 3.863], [0.0, 0.0, 3.863], [4.37, 6.555, 5.408], [4.37, 2.185, 5.408], [0.0, 6.555, 5.408], [0.0, 2.185, 5.408], [6.536, 2.221, 6.916], [6.602, 6.491, 6.955], [2.19, 2.19, 7.007], [2.159, 6.414, 6.942], [1.974, 8.633, 8.349], [6.559, 0.026, 8.363], [6.544, 4.335, 8.536], [2.189, 4.348, 8.699], [4.294, 7.858, 9.532], [4.444, 5.275, 9.935], [8.644, 4.527, 10.173], [6.92, 0.548, 10.931], [1.538, 0.075, 11.092], [7.829, 6.853, 11.549], [4.388, 0.93, 11.645], [8.716, 2.346, 12.002], [2.16, 6.482, 12.407], [5.044, 4.452, 12.458], [5.495, 7.512, 13.545], [8.457, 4.791, 13.635], [2.648, 1.942, 13.693], [5.665, 1.929, 14.249], [8.595, 7.778, 14.309], [2.793, 4.82, 14.473], [2.793, 7.838, 15.004], [8.648, 2.007, 15.02], [5.731, 4.91, 15.126], [4.838, 0.073, 15.416], [3.829, 1.127, 15.426], [6.715, 6.954, 15.429], [7.76, 5.931, 15.452], [0.883, 4.044, 15.47], [1.91, 2.996, 15.528], [6.763, 0.132, 15.809], [0.925, 5.961, 15.934], [3.858, 3.013, 15.969], [6.81, 2.056, 16.311], [8.703, 0.175, 16.329], [5.782, 3.058, 16.357], [0.979, 7.888, 16.348], [2.877, 6.018, 16.379], [3.9, 4.982, 16.448], [7.826, 4.081, 16.98], [1.993, 1.169, 16.978], [4.898, 7.019, 16.978], [4.98, 1.21, 17.566], [7.862, 7.074, 17.556], [2.048, 4.154, 17.597], [7.941, 1.297, 18.217], [2.115, 7.135, 18.24], [5.043, 4.21, 18.263], [0.221, 3.324, 18.867], [3.144, 0.419, 18.866], [6.059, 6.246, 18.87], [4.145, 8.152, 18.87], [7.062, 5.242, 18.867], [1.224, 2.321, 18.866], [0.254, 5.272, 19.26], [3.174, 2.354, 19.266], [6.089, 8.18, 19.277], [2.198, 5.302, 19.685], [5.115, 2.382, 19.678], [8.023, 8.215, 19.668], [6.122, 1.383, 19.678], [0.283, 7.209, 19.681], [3.203, 4.297, 19.696], [7.148, 3.406, 20.322], [1.313, 0.5, 20.298], [4.231, 6.323, 20.301], [4.303, 0.562, 20.984], [7.215, 6.378, 20.989], [1.371, 3.485, 20.987], [7.259, 0.618, 21.564], [1.42, 6.435, 21.551], [4.357, 3.514, 21.564]]}, "structure_relaxed_in_r2scan": {"lattice_angstrom": [[8.74, 0.0, 0.0], [0.0, 8.74, 0.0], [-2.267, -3.677, 39.927]], "species": ["C", "C", "C", "C", "C", "C", "Co", "Co", "Co", "C", "C", "C", "C", "C", "C", "Sc", "Sc", "Sc", "Sc", "Sc", "Sc", "Sc", "Sc", "Sc", "Sb", "Sb", "Sb", "Sb", "Sb", "Al", "Al", "Al", "Al", "Sb", "Sb", "Sb", "Sb", "Al", "Al", "Al", "Al", "Sb", "Sb", "Sb", "Sb", "Al", "Al", "Al", "Al", "Sb", "Sb", "Sb", "Sb", "Al", "Al", "Al", "Al", "Sb", "Sb", "Sb", "Sb", "Al", "Al", "Al", "Al", "Sb", "Sb", "Sb", "Sb", "Al", "Al", "Al", "Al", "Sb", "Sb", "Sb", "Sb", "Al", "Al", "Al", "Al", "Sb", "Sb", "Sb", "Sb", "Al", "Al", "Al", "Al", "Sc", "Sb", "Sb", "Sb", "Sb", "Sb", "Sc", "Sc", "Sc", "Sc", "Sc", "Sc", "Sc", "Sc", "Sc", "C", "C", "C", "C", "C", "C", "Co", "Co", "Co", "C", "C", "C", "C", "C", "C", "Sc", "Sc", "Sc", "Sc", "Sc", "Sc", "Sc", "Sc", "Sc", "C", "C", "C", "C", "C", "C", "Co", "Co", "Co", "C", "C", "C", "C", "C", "C", "Sc", "Sc", "Sc", "Sc", "Sc", "Sc", "Sc", "Sc", "Sc"], "cartesian_positions_angstrom": [[5.725, 2.384, -17.738], [4.719, 3.395, -17.732], [7.644, 0.47, -17.741], [2.819, 5.305, -17.72], [1.811, 6.305, -17.691], [8.641, 8.194, -17.693], [4.737, 5.314, -17.217], [7.663, 2.391, -17.227], [1.804, 8.211, -17.144], [4.752, 7.238, -16.817], [0.833, 2.411, -16.815], [6.663, 5.338, -16.807], [3.729, 8.251, -16.781], [7.692, 4.312, -16.816], [1.835, 1.387, -16.782], [5.762, 0.525, -16.507], [2.859, 3.426, -16.459], [8.695, 6.327, -16.382], [5.854, 3.495, -15.685], [2.927, 6.34, -15.605], [8.655, 0.549, -15.612], [6.02, 6.658, -14.986], [0.318, 3.691, -14.947], [3.062, 0.762, -14.857], [5.954, 1.04, -13.871], [3.492, 3.711, -13.767], [8.621, 6.391, -13.475], [3.997, 7.218, -12.98], [0.459, 1.569, -12.975], [6.429, 6.62, -11.752], [2.456, 2.375, -11.564], [6.934, 1.938, -11.585], [1.876, 6.623, -11.548], [6.5, 4.311, -10.278], [2.229, 0.094, -10.005], [6.613, 8.618, -9.962], [2.12, 4.467, -9.981], [4.387, 4.346, -8.555], [8.622, 4.374, -8.544], [4.391, 8.668, -8.463], [0.06, 0.028, -8.442], [4.39, 6.492, -6.945], [4.374, 2.166, -6.981], [-0.003, 6.544, -6.96], [-0.024, 2.223, -6.946], [6.555, 2.185, -5.408], [6.555, 6.555, -5.408], [2.185, 2.185, -5.408], [2.185, 6.555, -5.408], [6.555, 4.37, -3.863], [6.555, 0.0, -3.863], [2.185, 4.37, -3.863], [2.185, 0.0, -3.863], [0.0, 0.0, -2.318], [0.0, 4.37, -2.318], [4.37, 0.0, -2.318], [4.37, 4.37, -2.318], [0.0, 2.185, -0.772], [0.0, 6.555, -0.772], [4.37, 2.185, -0.772], [4.37, 6.555, -0.772], [2.185, 6.555, 0.772], [2.185, 2.185, 0.772], [6.555, 6.555, 0.772], [6.555, 2.185, 0.772], [2.185, 0.0, 2.318], [2.185, 4.37, 2.318], [6.555, 0.0, 2.318], [6.555, 4.37, 2.318], [4.37, 4.37, 3.863], [4.37, 0.0, 3.863], [0.0, 4.37, 3.863], [0.0, 0.0, 3.863], [4.37, 6.555, 5.408], [4.37, 2.185, 5.408], [0.0, 6.555, 5.408], [0.0, 2.185, 5.408], [6.535, 2.262, 6.916], [6.605, 6.529, 6.956], [2.192, 2.204, 7.017], [2.155, 6.467, 6.972], [1.902, 8.684, 8.409], [6.482, 0.068, 8.368], [6.528, 4.38, 8.532], [2.182, 4.373, 8.699], [4.233, 7.876, 9.531], [4.432, 5.303, 9.971], [8.636, 4.572, 10.165], [6.981, 0.569, 10.923], [1.521, 0.071, 11.211], [7.795, 6.884, 11.544], [4.411, 0.83, 11.714], [8.756, 2.393, 11.964], [2.178, 6.438, 12.364], [5.1, 4.423, 12.483], [5.518, 7.416, 13.496], [8.459, 4.77, 13.589], [2.638, 1.957, 13.666], [5.661, 1.902, 14.238], [8.628, 7.752, 14.291], [2.803, 4.818, 14.451], [2.793, 7.86, 14.929], [8.675, 1.99, 14.971], [5.76, 4.868, 15.127], [4.842, 0.061, 15.433], [3.842, 1.099, 15.45], [6.74, 6.925, 15.455], [7.769, 5.916, 15.465], [0.921, 4.031, 15.49], [1.93, 3.001, 15.55], [6.781, 0.116, 15.781], [0.947, 5.95, 15.904], [3.878, 3.006, 15.943], [6.816, 2.035, 16.287], [8.714, 0.149, 16.33], [5.792, 3.02, 16.373], [0.984, 7.871, 16.34], [2.893, 6.001, 16.359], [3.906, 4.965, 16.428], [7.847, 4.063, 16.978], [2.004, 1.158, 16.97], [4.902, 7.005, 16.968], [4.983, 1.188, 17.594], [7.869, 7.054, 17.584], [2.059, 4.14, 17.635], [7.951, 1.282, 18.229], [2.117, 7.121, 18.254], [5.053, 4.186, 18.276], [0.228, 3.305, 18.875], [3.14, 0.396, 18.878], [6.058, 6.222, 18.878], [4.146, 8.126, 18.874], [7.068, 5.218, 18.879], [1.234, 2.299, 18.885], [0.256, 5.251, 19.282], [3.176, 2.331, 19.287], [6.088, 8.159, 19.283], [2.199, 5.285, 19.712], [5.112, 2.36, 19.705], [8.02, 8.197, 19.686], [6.127, 1.36, 19.687], [0.286, 7.188, 19.694], [3.211, 4.274, 19.705], [7.145, 3.376, 20.332], [1.302, 0.478, 20.315], [4.224, 6.294, 20.309], [4.302, 0.542, 20.971], [7.214, 6.362, 20.979], [1.376, 3.47, 20.984], [7.25, 0.591, 21.605], [1.402, 6.409, 21.59], [4.348, 3.483, 21.601]]}}], "notes_on_the_results": {"notes": ["in cells 1 and 2 the two interfaces together are rich in the semiconductor's anions, as the search could choose among a face's endings and add atoms; a real contact with fewer to draw on could have another barrier", "in 1 of its 2 cells the two crystals have mixed, so the interface isn't abrupt: the barrier there is that of the mixed layer found, and not of the contact's own crystal and face, and the interface energy includes the heat of that reaction, as far as this thin cell and short search let it go", "the search could add or remove atoms at the chemical potentials given, as if from a reservoir, and the interface energy includes what that gained; had the two crystals been their only source, with pure elements left over, the same cells would give 1.66 J/m², or less if those elements reacted in turn"]}, "run_times": ["structure search with the learned potential PET-MAD, 2 runs (152 to 250 atoms): 918 to 1,759 s each on 16 vCPUs (AMD EPYC).", "r²SCAN relaxation in our DFT code (250 atoms): 242 s on 60 vCPUs (Intel Xeon).", "r²SCAN single point in our DFT code (250 atoms): 957 s on 60 vCPUs (AMD EPYC).", "r²SCAN relaxation in our DFT code (152 atoms): 793 s on 16 vCPUs (Intel Xeon).", "r²SCAN single point in our DFT code (152 atoms): 212 s on 16 vCPUs (AMD EPYC)."]}